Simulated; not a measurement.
{"title": "Dissociative adsorption, on bare wurtzite ZnO(10-10): SiCl₄ dissociates at its bond to Cl", "sort": "dissociative adsorption", "process": "Steps of this sort occur in chemical vapour and atomic layer deposition. These molecules and this surface are one of many combinations that were calculated for comparison, and need not be a working process.", "equation": "SiCl₄ → SiCl₃* + Cl*", "notation": "A star marks what is bound to the surface.", "surface": "bare wurtzite ZnO(10-10)", "molecules": ["SiCl₄, silicon tetrachloride"], "series": [{"series": "on several surfaces: SiCl₄ dissociates at its bond to Cl", "what_changes": "the surface", "here": "bare wurtzite ZnO(10-10)"}, {"series": "on bare wurtzite ZnO(10-10): MCl₄ dissociates at its bond to Cl", "what_changes": "the central atom M", "here": "Si"}, {"series": "on bare wurtzite ZnO(10-10): a precursor of Si dissociates at its bond to Cl", "what_changes": "the rest of the precursor", "here": "SiCl₄"}], "method": {"slab": "The slab was cut from the bulk crystal, with 4 bilayers, of which the lowest 2 are held. Its back is bare and relaxed. The cell has r²SCAN+rVV10's own lattice constants. For this record DFT relaxed all but the 64 held atoms of the slab's 128 (Zn₆₄O₆₄), in a periodic cell of 12.90 by 10.39 Å at 90° (1.34 nm²) that is 27.5 Å high. Any DFT that went into making the slab beforehand, as for its lattice constants, was done in our DFT code, another plane-wave PAW code.", "dft": "Plane-wave PAW DFT in VASP 6.6.1, with a cutoff of 500 eV, the Γ point alone, Gaussian smearing of 0.01 eV and a dipole correction. Each gas is one molecule in a box, at the same cutoff. The PAW datasets are VASP's Cl_h, O_GW_new, Si and Zn_GW, whose projectors are applied in real space on slabs. Structures were converged on r²SCAN+rVV10's own forces, to 0.03 eV/Å unless a doubt says otherwise, by our optimiser, in which a learned potential only chooses the next point. Each energy is then a single point from a fresh start, with its total moment held at a whole number. Where a closed shell on a slab had orbitals that polarise easily, or a narrow gap, a start with opposed moments was tried too, and a triplet if that won, if the gap was narrow or, in r²SCAN+rVV10, if one atom had filled and empty levels close together. A molecule with a small gap was tried at other total moments. Other methods began from r²SCAN+rVV10's moments, and on a slab kept an open shell's total. The lowest state is given, and that search can miss a lower one. The values in HSE06-D3(BJ), rev-vdW-DF2 and RPBE are such single points on r²SCAN+rVV10's structures, and not those methods' own minima or saddles. RPBE has no dispersion term, so can put a state that dispersion binds, as it does a large adsorbed molecule, far too high. Short launches in RPBE start each run, seed its spins, and print the charges of r²SCAN+rVV10's orbitals, which they then hold still. Their energies and forces, of which VASP can warn, aren't used.", "search": "Paths were searched with the potential PET-MAD (PET-MAD-S 1.6, learned from r²SCAN without spin), with D3(BJ) added. From 8 choices of reacting atoms it relaxed 195 poses with the bonds half made, tried to climb from 11 of them to saddles, and drove the bonds from 20 other starts, and found 11 paths, repeats included. The choices were of these sorts: with the molecule's Si brought to an O atom bonded to three Zn, and its Cl to a Zn atom bonded to three O, across the bond between those; with the molecule's Si brought to an O atom bonded to three Zn, and its Cl to a Zn atom bonded to three O; with the molecule's Si brought to an O atom bonded to four Zn, and its Cl to a Zn atom bonded to three O, across the bond between those. A second learned potential made 125 further searches for saddles and relaxed 200 poses of the adsorbed gas. 5 of the lowest paths were then tried in DFT. The record gives one that runs downhill from the gas if there is one, and otherwise the lowest, preferring those without side reactions. A lower path, or another reaction altogether, may exist. Any barrier between the gas and the path's start wasn't searched for in DFT.", "zero_point_terms": "They are harmonic, from the vibrations of 11 atoms at and around the reacting bonds, with all the others held. Each is for r²SCAN+rVV10's own states, and needn't suit a method whose value is between others. DFT's are from central differences of 0.03 Å, which soften the turning of an X–H, so that a free H₂'s or HF's reads up to about 200i cm⁻¹. "}, "known_errors": ["This sort of step missed our check against measurements. Against 2 measured activation energies of water's and methanol's sticking on Si(001), with zero-point terms added, r²SCAN+rVV10 was off by 0.45 eV on average (123% of their mean size), and too low in each. On the same structures the error was 0.27 eV (74%) in HSE06-D3(BJ), 0.33 eV (92%) in rev-vdW-DF2, 0.15 eV (40%) in RPBE. An apparent activation energy of sticking is only a rough measure of the saddle's energy from the gas. No precursor was checked. These checks, and any counts of repeated searches, are from calculations in our DFT code, another code. On our DFT code's structures for 81 cases, VASP's barriers and energies differed from that code's by a mean 0.016 eV in r²SCAN+rVV10 (1.4% of their mean size), by 0.009 eV or less in HSE06-D3(BJ) and RPBE (under 1%), and by 0.031 eV in rev-vdW-DF2 (3%). In the 38 quickest of 64 cases that were repeated whole, r²SCAN+rVV10's values differed by a median 0.013 eV (1%). But three of those searches ended with another path or site, and had values up to fourfold, or 1.5 eV, apart.", "In 97 random steps of this kind, searched with one potential, a second search with twice the tries found a path more than 0.1 eV lower, or one with no barrier, in 16, where barriers averaged 0.9 eV. Three slower ones hadn't ended, and neither search can find a mechanism that wasn't among its routes.", "In our DFT code, a finer k-mesh moved barriers and reaction energies by under 0.01 eV on average (under 1%), and by 0.17 eV at most.", "Energies are electronic ones, extrapolated to no smearing, with no zero-point, thermal or entropy terms and no spin–orbit coupling. They hold for this slab and coverage, and the slab's size wasn't varied for this case."], "reacting_bonds": {"site_and_mechanism": "with the molecule's Si brought to an O atom bonded to three Zn, and its Cl to a Zn atom bonded to three O, across the bond between those", "bonds_to_form": ["Si129–O128", "Cl131–Zn120"], "bonds_to_break": ["Si129–Cl131"], "bonds_free_to_break_or_stay": ["O128–Zn120"]}, "outcome": "No barrier was found along this path. DFT followed it downhill to the reacted state. It starts 0.42 eV below the reactants apart, with the gas's nearest atom 3.6 Å from one of the surface's. That took a rough scan of the bonds' lengths out of a shallow minimum, which rose by no more than 0.01 eV. The gas can also stay whole, as the adsorbed complex, and the barrier from that is unknown.", "values": [{"quantity": "barrier from the path's start to its end", "definition": "No saddle was found, in r²SCAN+rVV10. The other methods didn't test that.", "eV": {"r²SCAN+rVV10": 0.0}}, {"quantity": "adsorption energy", "definition": "The energy of the adsorbed complex less that of the reactants apart. It's negative where the gas binds, before it reacts. Places near the reacting sites were searched, and DFT also began from the lowest pose of a separate search over the whole face.", "eV": {"r²SCAN+rVV10": -0.74, "HSE06-D3(BJ)": -0.8, "rev-vdW-DF2": -0.57, "RPBE": 0.33}, "agreement": "The slab's 3 methods with dispersion agree on the sign, and span 0.23 eV, or 31% of r²SCAN+rVV10's value. RPBE, without dispersion, has the opposite sign to r²SCAN+rVV10.", "zero_point_term_to_add_eV": {"r²SCAN+rVV10": 0.02}}, {"quantity": "reaction energy", "definition": "The energy of the path's end less that of the reactants apart. It's negative where the step releases energy. The product is the minimum in which this path ends, and may not be the lowest.", "eV": {"r²SCAN+rVV10": -2.7, "HSE06-D3(BJ)": -2.83, "rev-vdW-DF2": -2.34, "RPBE": -1.16}, "agreement": "The slab's 3 methods with dispersion agree on the sign, and span 0.49 eV, or 18% of r²SCAN+rVV10's value. RPBE, without dispersion, has the same sign as r²SCAN+rVV10.", "zero_point_term_to_add_eV": {"r²SCAN+rVV10": 0.02}}, {"quantity": "reaction energy to the lowest product found", "definition": "The same equation's energy, to the lowest product of a separate search over sites and conformers, which a learned potential proposed and DFT relaxed. No path to that product was calculated. This case's series take this value. Its route or site, before it relaxed: with the molecule's Si brought to an O atom bonded to three Zn, and its Cl to a Zn atom bonded to three O, across the bond between those. In it Zn120 is bonded to O106, O112, O127 and Cl130; O128 is bonded to Si129, Zn98 and Zn104; Si129 is bonded to O128, Cl133, Cl131 and Cl132; Cl130 is bonded to Zn120 and Zn118.", "eV": {"r²SCAN+rVV10": -2.76, "HSE06-D3(BJ)": -2.92, "rev-vdW-DF2": -2.38, "RPBE": -1.28}, "agreement": "The slab's 3 methods with dispersion agree on the sign, and span 0.54 eV, or 20% of r²SCAN+rVV10's value. RPBE, without dispersion, has the same sign as r²SCAN+rVV10."}], "notes": ["HSE06-D3(BJ)'s exact exchange is on VASP's coarser grid (PRECFOCK = Fast). "], "states": {"about": "All of these are r²SCAN+rVV10's, unless a key names another method. An atom's number is its place in the cell, and a bonded neighbour is any atom within about 1.3 times the sum of the covalent radii, which at a saddle can be a mere contact. Energies count from the surface before the step, with any arriving gas far away. A slab's gap and edges are those of the whole thin slab at its k-points, surface states and underside included, so they aren't the material's own. Where a molecule has no bound empty level, its LUMO is a state of its box. The dipole is the whole cell's, and is positive where its positive end is on top. Bader's charges are from VASP's smooth valence density, in basins that critic2 found, and in tests lay up to 0.23 e from those of our DFT code (about 6% of Si's, and 10% of H's). ", "in_order": [{"state": "the surface before the step", "is": "a minimum", "lengths_Å": {"O128–Zn120": 1.84}, "bonded_neighbours_Å": {"Zn120": "O128 1.84, O112 1.91, O106 1.91", "O128": "Zn120 1.84, Zn98 1.91, Zn104 1.91"}, "bader_charges_e": {"Zn120": 1.22, "O128": -1.21}, "gap_eV": {"r²SCAN+rVV10": 1.23, "HSE06-D3(BJ)": 2.51}, "band_edges_from_the_vacuum_eV": {"r²SCAN+rVV10": {"highest_filled": -5.91, "lowest_empty": -4.68}, "HSE06-D3(BJ)": {"highest_filled": -6.73, "lowest_empty": -4.22}}, "dipole_e_Å": -0.02}, {"state": "the arriving gas", "is": "a molecule of SiCl₄", "lengths_Å": {"Si129–Cl131": 2.02}, "bonded_neighbours_Å": {"Si129": "Cl131 2.02, Cl133 2.02, Cl132 2.02, Cl130 2.02", "Cl131": "Si129 2.02"}, "bader_charges_e": {"Si129": 2.91, "Cl131": -0.73}, "homo_lumo_gap_eV": {"r²SCAN+rVV10": 7.12, "HSE06-D3(BJ)": 7.92}}, {"state": "the adsorbed complex", "is": "a minimum off the path, the lowest that was found with the gas whole, which may lie at another site", "energy_eV": -0.74, "lengths_Å": {"Si129–Cl131": 2.0, "Cl133–Zn120": 2.69, "Cl132–Zn114": 2.69}, "bonded_neighbours_Å": {"Zn114": "O122 1.86, O106 1.93, O108 1.93, Cl132 2.69", "Zn120": "O128 1.86, O106 1.93, O112 1.93, Cl133 2.69", "Si129": "Cl131 2.00, Cl130 2.01, Cl132 2.04, Cl133 2.04", "Cl131": "Si129 2.00", "Cl132": "Si129 2.04, Zn114 2.69", "Cl133": "Si129 2.04, Zn120 2.69"}, "bader_charges_e": {"Zn114": 1.22, "Zn120": 1.22, "Si129": 2.9, "Cl131": -0.71, "Cl132": -0.7, "Cl133": -0.7, "sum over the atoms from the gas": 0.06}, "gap_eV": {"r²SCAN+rVV10": 1.25, "HSE06-D3(BJ)": 2.53}, "dipole_e_Å": 0.38, "other_bonds_since_the_reactants": "Zn114–Cl132 and Zn120–Cl133 formed"}, {"state": "the path's start", "is": "no minimum, but the point from which DFT's free relaxation began, as the potential's search placed it", "energy_eV": -0.42, "lengths_Å": {"Si129–O128": 3.9, "Cl131–Zn120": 3.65, "Si129–Cl131": 2.03, "O128–Zn120": 1.85}}, {"state": "the path's end", "is": "a minimum", "energy_eV": -2.7, "lengths_Å": {"Si129–O128": 1.62, "Cl131–Zn120": 2.28, "Si129–Cl131": 3.5, "O128–Zn120": 2.39}, "bonded_neighbours_Å": {"Zn120": "O106 1.92, O112 1.94, Cl131 2.28", "O128": "Si129 1.62, Zn98 2.11, Zn104 2.11", "Si129": "O128 1.62, Cl132 2.01, Cl130 2.02, Cl133 2.10", "Cl131": "Zn120 2.28, Zn118 2.44"}, "bader_charges_e": {"Zn120": 1.25, "O128": -1.49, "Si129": 2.98, "Cl131": -0.59, "sum over the atoms from the gas": 0.21}, "gap_eV": {"r²SCAN+rVV10": 1.26, "HSE06-D3(BJ)": 2.55}, "dipole_e_Å": -0.07, "other_bonds_since_the_reactants": "Zn118–Cl131 and Zn119–Cl133 formed"}]}, "structures": {"about": "Positions in Å of the reacting groups and the atoms that hold them, with the vacuum along +z. The slab is periodic in its plane, so two bonded atoms may be printed a cell apart. The minima and saddles are r²SCAN+rVV10's.", "the path's start": "Zn98 12.90 10.38 14.53; Zn104 9.68 10.37 14.53; O106 12.91 7.15 14.39; O112 9.70 7.15 14.38; Zn118 8.08 7.96 14.99; Zn119 11.30 13.15 15.03; Zn120 11.30 7.97 15.04; O128 11.29 9.78 15.38; Si129 11.59 9.98 19.27; Cl130 11.91 10.01 21.26; Cl131 12.44 8.30 18.49; Cl132 9.61 9.98 18.89; Cl133 12.43 11.63 18.45", "the path's end": "Zn98 12.96 10.40 14.40; Zn104 9.61 10.33 14.42; O106 12.83 7.21 14.50; O112 9.68 7.15 14.21; Zn118 8.19 7.81 15.33; Zn119 11.32 13.21 15.11; Zn120 11.17 7.44 15.42; O128 11.31 9.82 15.57; Si129 11.38 10.28 17.12; Cl130 12.56 9.03 18.19; Cl131 9.70 7.21 17.15; Cl132 9.59 10.57 18.00; Cl133 12.26 12.17 17.29"}, "run_times": ["search for the step's paths with the learned potential PET-MAD and D3(BJ) (133 atoms): 3,772 s on 16 vCPUs (AMD EPYC).", "first guesses at the step's saddles with the learned potential PET-MAD and D3(BJ) (133 atoms): 385 s on 16 vCPUs (AMD EPYC).", "searches for saddles and their ends with a learned potential, and not DFT, 3 runs (133 atoms): 8 to 84 s each on one shared H100.", "turning groups about their bonds, with no energies: 3 s on 4 vCPUs (Intel Xeon).", "relaxations with a learned potential, and not DFT, 2 runs (133 atoms): 18 to 22 s each on one shared H100.", "checks of the proposed structures with the learned potential PET-MAD and D3(BJ), 2 runs (133 atoms): 15 to 119 s each on 8 vCPUs (AMD EPYC, Intel Xeon).", "r²SCAN+rVV10 relaxation in VASP, with the learned potential PET-MAD choosing the steps, 10 runs (128 to 133 atoms): 846 to 2,013 s each on 32 vCPUs (AMD EPYC, Intel Xeon).", "r²SCAN+rVV10 single point in VASP, after a rough start in RPBE, 12 runs (128 to 133 atoms): 541 to 1,483 s each on 32 vCPUs (AMD EPYC, Intel Xeon).", "r²SCAN+rVV10 relaxation of a molecule in VASP, with the learned potential PET-MAD choosing the steps (5 atoms): 163 s on 8 vCPUs (AMD EPYC).", "r²SCAN+rVV10 single point of a molecule in VASP, after a rough start in RPBE (5 atoms): 91 s on 8 vCPUs (AMD EPYC).", "r²SCAN+rVV10 search for saddles and their ends in VASP, with the learned potential PET-MAD choosing the steps (133 atoms): 16,341 s on 32 vCPUs (AMD EPYC).", "search for the lowest product with the learned potential PET-MAD and D3(BJ) (133 atoms): 380 s on 16 vCPUs (AMD EPYC).", "rev-vdW-DF2 single point in VASP, after a rough start in RPBE, 4 runs (128 to 133 atoms): 415 to 1,280 s each on 16 vCPUs (AMD EPYC, Intel Xeon).", "RPBE single point in VASP, after a rough start in RPBE, 4 runs (128 to 133 atoms): 455 to 816 s each on 16 vCPUs (AMD EPYC, Intel Xeon).", "HSE06-D3(BJ) single point in VASP, after a rough start in RPBE, 4 runs (128 to 133 atoms): 1,598 to 2,220 s each on 32 vCPUs (AMD EPYC, Intel Xeon).", "rev-vdW-DF2 single point of a molecule in VASP, after a rough start in RPBE (5 atoms): 49 s on 8 vCPUs (AMD EPYC).", "RPBE single point of a molecule in VASP, after a rough start in RPBE (5 atoms): 23 s on 8 vCPUs (Intel Xeon).", "HSE06-D3(BJ) single point of a molecule in VASP, after a rough start in RPBE (5 atoms): 42 s on 8 vCPUs (AMD EPYC).", "r²SCAN+rVV10 force constants by finite differences in VASP, 3 runs (128 to 133 atoms): 9,834 to 30,020 s each on 32 vCPUs (AMD EPYC, Intel Xeon).", "r²SCAN+rVV10 force constants by finite differences in VASP (5 atoms): 1,068 s on 8 vCPUs (Intel Xeon)."]}